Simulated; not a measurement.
{"formula": "LaIr2GeAs", "space_group": "P4/nmm", "property": "relaxed structure and formation energy", "method": {"name": "r²SCAN", "program": "our DFT code", "known_error": "On compounds other than oxides and halides in our tests, it missed measured formation enthalpies by 0.06 eV per atom and volumes by 1.6% on average. Its competing phases and elements may have used any of our builds. Put on one zero, their energies agreed within 0.13 meV per atom in nine of ten, but about one magnetic run in fifty ended in another state."}, "notes": ["A learned potential took the relaxation's first steps, and DFT finished it. No distortion of lower symmetry was looked for, except any that an order of spins or orbitals brings, so the crystal may be unstable against one.", "The values with spin–orbit coupling rest on a further run, with no atom moved. All the others leave it out. In our tests on six compounds, our DFT code and VASP differed by 0.01 eV per atom on average in the coupling's effect on the formation energy.", "The hull is built from a list of measured and predicted phases of these elements, in the same method. Most of those were relaxed by a learned potential and then loosely by DFT, which in a few left the potential's cell as it was.", "In our tests the cohesive energies of 22 transition metals missed by 0.4 eV per atom on average, and a compound carries its elements' errors in proportion.", "The states at the Fermi level are averaged over about 0.1 eV.", "A label such as Ir1 counts that element's sites, in the structure's order.", "Our list of phases has no other structure of this formula, so none was compared."], "values": {"formation_energy_eV_per_atom": -0.907, "energy_above_hull_meV_per_atom": 0, "cohesive_energy_eV_per_atom": 5.89, "band_gap_eV": 0.0, "states_at_fermi_level_per_eV_per_atom": 0.34, "unenhanced_sommerfeld_coefficient_mJ_per_K2_per_mol_of_atoms": 0.81, "density_g_per_cm3": 11.87, "volume_Å3_per_atom": 18.78, "magnetic_order": "none", "formation_energy_with_spin_orbit_eV_per_atom": -0.895, "band_gap_with_spin_orbit_eV": 0.0, "states_at_fermi_level_with_spin_orbit_per_eV_per_atom": 0.34, "dimensions_of_bonding": 3, "is_polar": false, "nearest_neighbours_Å": {"Ir–As": 2.46, "Ir–Ge": 2.5, "La–As": 3.23}, "neighbours": {"La": "4 As at 3.23 Å, 9 Ir (4 at 3.33, 4 at 3.36 and 1 at 3.51 Å) and 4 Ge at 3.33 Å [1 more Ge at 3.85 Å]", "Ir1": "4 Ge at 2.54 Å, 4 Ir at 3.09 Å and 4 La at 3.36 Å", "Ir2": "4 As at 2.46 Å, 1 Ge at 2.50 Å and 5 La (4 at 3.33 and 1 at 3.51 Å)", "Ge": "5 Ir (1 at 2.50 and 4 at 2.54 Å) and 4 La at 3.33 Å [1 more La at 3.85 Å]", "As": "4 Ir at 2.46 Å and 4 La at 3.23 Å [distorted AsIr₄La₄ triangular dodecahedron]"}, "lowest_mixture_of_other_formulas": [{"formula": "La5Ir19Ge12", "space_group": "P-62m", "share_of_atoms": 0.6, "formation_energy_eV_per_atom": -0.664, "structure_is_by_analogy": true}, {"formula": "LaAs", "space_group": "Fm-3m", "share_of_atoms": 0.233, "formation_energy_eV_per_atom": -1.838, "structure_is_from": "the Materials Project"}, {"formula": "IrAs2", "space_group": "P2_1/c", "share_of_atoms": 0.125, "formation_energy_eV_per_atom": -0.555, "structure_is_from": "the Materials Project"}, {"formula": "Ir", "share_of_atoms": 0.042}], "energy_above_that_mixture_meV_per_atom": -10}, "structure": {"origin_choice": 2, "cell": {"a": 4.364, "c": 9.859}, "sites": [["La", "2c", 0.25, 0.25, 0.259], ["Ir", "2a", 0.75, 0.25, 0], ["Ir", "2c", 0.25, 0.25, 0.6152], ["Ge", "2c", 0.25, 0.25, 0.8689], ["As", "2b", 0.75, 0.25, 0.5]], "relaxed_in": "r²SCAN", "before_relaxation": {"source": "a calculated one from the Open Quantum Materials Database", "space_group": "P4/nmm", "origin_choice": 2, "cell": {"a": 4.372, "c": 9.984}, "sites": [["La", "2c", 0.25, 0.25, 0.2574], ["Ir", "2a", 0.75, 0.25, 0], ["Ir", "2c", 0.25, 0.25, 0.6193], ["Ge", "2c", 0.25, 0.25, 0.8689], ["As", "2b", 0.75, 0.25, 0.5]]}}, "notes_on_the_results": {"notes": ["Through its 4 As, La shares a face with 1 Ir, edges with 4 La and 4 Ir, and corners with 4 La (La–As–La 85°) and 4 Ir. Through its 4 As, Ir2 shares a face with 1 La, edges with 4 La and 4 Ir, and corners with 4 La and 4 Ir (Ir–As–Ir 125°). That count leaves out Ge.", "The formation energy is relative to double hcp La, fcc Ir, diamond Ge and black As (not its usual form).", "The relaxed crystal is itself among the listed phases, one from OQMD.", "No lower state came from starting with parallel spins."]}, "run_times": {"relaxation_and_ground_state": ["The learned potential PET-MAD, first guess at the structure, which DFT may not use (10 atoms): 17 s on 4 vCPUs (AMD EPYC).", "Our DFT code, r²SCAN single point, 5 runs (10 atoms): from 10 s (192 k-points, light settings) to 19 s (486 k-points) on 4 vCPUs (AMD EPYC), summing to 73 s.", "Our DFT code, r²SCAN relaxation (10 atoms, 196 k-points, 6 steps): 25 s on 4 vCPUs (AMD EPYC).", "Our DFT code, r²SCAN single point with band energies (10 atoms, 256 k-points, bands at 126 k-points): 10 s on 16 vCPUs (AMD EPYC).", "Our DFT code, r²SCAN single point with density of states (10 atoms, 147 k-points, 1,176-point k-mesh for the density of states): 20 s on 4 vCPUs (AMD EPYC).", "Our DFT code, r²SCAN+SOC single point with density of states (10 atoms, 147 k-points, 1,176-point k-mesh for the density of states): 30 s on 16 vCPUs (AMD EPYC).", "Together these used 20 vCPU-minutes."]}}